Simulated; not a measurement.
{"formula": "Zr4PdSi", "space_group": "P4/mcc", "property": "orbital make-up of the electronic states", "method": {"name": "r²SCAN, with Löwdin's projections of the states", "program": "our DFT code", "known_error": "In our tests on 61 crystals, our DFT code and VASP agreed within 0.05 eV on a centre and 1 point on a share nine times in ten, but another choice of orbitals often changes a share by 10 to 60% of itself, and typically moves a centre by 0.1 eV, or by 0.3 for an early metal's d and 0.7 for a metal's p."}, "notes": ["Our DFT code projects the states on free atoms' orbitals, made orthogonal by Löwdin's method, and our own script averages over energy, so counts and shares are approximate.", "A shell's centre is the mean energy of the middle 80% of its filled states, over all its element's atoms, and its marks are the means around their 10% and 90% points. Its count includes its share of the bonds, so a formally empty shell has one too.", "Energies are from the Fermi level, and states are counted down to −12 eV, or −17 for Zr 4d and Si 3p. A shell may have gaps between its marks, so its centre is a mean and needn't be a level. Weight in a distant band can pull a mark far out, and the centre too.", "Densities of states are of both spins, and are converged to about 5%, except beside narrow peaks and in dips. Those at the Fermi level are averaged over about 0.1 eV, so beside a steep edge they take in its tail.", "The rest of the states lies in shells that aren't named, such as most elements' outer s, or in no orbital, as between the atoms. Most metals' empty p shells aren't projected on, so their neighbours' counts and shares take in part of that weight."], "caution": "The crystal's structure or ground state is in some doubt; see the notes after the results.", "structure": {"cell": {"a": 6.666, "c": 5.357}, "sites": [["Zr", "8m", 0.1616, 0.3464, 0], ["Pd", "2a", 0, 0, 0.25], ["Si", "2c", 0.5, 0.5, 0.25]], "relaxed_in": "r²SCAN", "starting_structure": "a calculated one from the Alexandria database"}, "values": {"filled_shells": {"Zr 4d": {"electrons_per_atom": 3.0, "centre_eV": -1.55, "lower_mark_eV": -4.2, "upper_mark_eV": -0.3}, "Pd 4d": {"electrons_per_atom": 9.2, "centre_eV": -3.94, "lower_mark_eV": -4.9, "upper_mark_eV": -2.5}, "Si 3p": {"electrons_per_atom": 3.0, "centre_eV": -3.0, "lower_mark_eV": -6.0, "upper_mark_eV": -1.1}}, "states_at_the_fermi_level_per_eV_per_atom": 0.64, "mean_states_per_eV_per_atom_in_ranges_from_the_fermi_level": {"−1.5 to 0 eV": 0.99, "−0.3 to 0 eV": 0.73, "0 to 0.3 eV": 0.8, "0 to 1.5 eV": 0.83}, "shares_at_the_fermi_level_percent": {"Zr 4d": 79, "Pd 4d": 4, "Si 3p": 3, "the rest": 14}, "states_at_the_fermi_level_per_eV_per_atom_of_its_element": {"Zr 4d": 0.76, "Pd 4d": 0.14, "Si 3p": 0.12}}, "ground_state": {"method": "r²SCAN", "program": "our DFT code", "energy_above_hull_meV_per_atom": 32, "magnetic_order": "antiferromagnetic"}, "notes_on_the_results": {"notes": ["Within 1.5 eV of the Fermi level the density of states, per eV and atom and averaged over about 0.1 eV, is highest (1.40) at −0.55 eV. It stays above half of that from −1.23 to −0.18 eV. Within 1.5 eV of the Fermi level it is lowest (0.61) at +0.65 eV.", "The remaining notes are on the crystal's structure and ground state.", "DFT often gives a metal weak moments that the real one lacks, so this one's may not be real."]}, "run_times": {"this_property": ["Our DFT code, r²SCAN single point with density of states (24 atoms, 112 k-points, 588-point k-mesh for the density of states, spin-polarised): 79 s on 16 vCPUs (AMD EPYC)."]}}